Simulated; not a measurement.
{"formula": "Y2Mo4O15", "space_group": "P2_1/c", "property": "electronic permittivity and Born charges", "method": {"name": "HSE06 perturbation theory, with the ions held, on the structure from r²SCAN", "program": "dft", "known_error": "In our tests of HSE06 on 19 crystals without moments, the electronic permittivity was typically 2% from the measured one, and at worst 35% too low."}, "notes": ["The indices and the reflectance, at normal incidence, hold well below the gap and above the vibrations, and the polarisability is by Clausius and Mossotti's relation. A single permittivity is a mean over directions, and the single index and the reflectance follow from the mean electronic permittivity. The principal indices are listed lowest first, and the birefringence is their spread.", "Tensors have x along a and y in the plane of a and b, and a Born tensor is that of the atom at its site's listed position, with a row for each direction of the field. An element's sites are numbered in the structure's order.", "The structure's stability wasn't tested in HSE06.", "The remaining notes are on the crystal's structure and ground state.", "In a wide-gap oxide of Ti, V, Nb, Ta, Mo or W, the gap in r²SCAN is typically 0 to 15% below the measured edge of absorption, by our tests."], "values": {"electronic_permittivity": 3.26, "refractive_index": 1.81, "principal_refractive_indices": [1.778, 1.814, 1.826], "birefringence": 0.048, "reflectance_below_the_gap": 0.083, "electronic_polarisability_Å3_per_formula_unit": 34.3, "electronic_permittivity_tensor": [[3.22, 0, -0.06], [0, 3.33, 0], [-0.06, 0, 3.23]], "born_charges_e": [{"site": "Y", "mean": 4.89, "tensor": [[4.66, -0.35, 0.03], [0.22, 5.36, -0.3], [-0.99, -0.18, 4.65]]}, {"site": "Mo1", "mean": 4.76, "tensor": [[5.36, 0.42, -0.32], [-0.42, 4.46, 0.35], [0.68, 0.89, 4.45]]}, {"site": "Mo2", "mean": 4.18, "tensor": [[3.67, -0.23, -0.15], [0.07, 4.43, -0.4], [-0.1, 0.08, 4.43]]}, {"site": "O1", "mean": -2.35, "tensor": [[-1.06, -0.27, -0.64], [-0.34, -1.82, -2.29], [-1.02, -2.2, -4.16]]}, {"site": "O2", "mean": -1.74, "tensor": [[-2.39, -0.73, 0.98], [-0.6, -1.07, 0.68], [0.85, 0.62, -1.75]]}, {"site": "O3", "mean": -1.78, "tensor": [[-1.05, 0.65, -0.26], [0.25, -3.56, 0.21], [-0.17, 0.64, -0.74]]}, {"site": "O4", "mean": -1.99, "tensor": [[-1.98, -0.62, -0.56], [-0.87, -2.16, -1.43], [-0.56, -1.16, -1.83]]}, {"site": "O5", "mean": -1.84, "tensor": [[-1.46, -0.69, 0.73], [-0.96, -2.06, 1.35], [1.07, 1.28, -2.0]]}, {"site": "O6", "mean": -1.76, "tensor": [[-3.36, 0.61, -0.43], [0.66, -0.93, 0.14], [-0.59, 0.13, -0.99]]}, {"site": "O7", "mean": -1.74, "tensor": [[-1.3, -0.45, -0.62], [-0.68, -1.65, -1.0], [-0.92, -1.01, -2.27]]}, {"site": "O8", "mean": -1.81, "tensor": [[-1.63, -0.8, 0.91], [-1.05, -1.92, 1.04], [1.24, 1.24, -1.87]]}]}, "structure": {"cell": {"a": 6.819, "b": 9.604, "c": 10.588, "beta": 105.27}, "sites": [["Y", "4e", 0.2891, 0.023, 0.7246], ["Mo", "4e", 0.1197, 0.0962, 0.1551], ["Mo", "4e", 0.4196, 0.7434, 0.9893], ["O", "2a", 0, 0, 0], ["O", "4e", 0.0523, 0.0292, 0.2913], ["O", "4e", 0.1107, 0.2227, 0.6461], ["O", "4e", 0.2558, 0.6352, 0.3843], ["O", "4e", 0.2815, 0.6528, 0.0821], ["O", "4e", 0.3768, 0.0567, 0.1812], ["O", "4e", 0.3801, 0.168, 0.9006], ["O", "4e", 0.4791, 0.1267, 0.604]], "relaxed_in": "r²SCAN", "starting_structure": "a measured one from the Crystallography Open Database"}, "ground_state": {"method": "r²SCAN", "program": "dft", "energy_above_hull_meV_per_atom": 0, "magnetic_order": "none"}, "notes_on_the_results": {"notes": ["The field's k-mesh was a little too coarse. So the response is corrected by two thirds of the change that r²SCAN shows from that mesh to a converged one, since HSE06's electronic permittivity changed by about that share in our tests. Uncorrected, its mean is 3.24."]}, "run_times": {"this_property": ["HSE06 single point (42 atoms, 4 k-points): 1.9 min on 16 vCPUs (Intel Xeon).", "HSE06 DFPT permittivity and Born charges with their ground state (42 atoms, 4 k-points): 43 min on 16 vCPUs (Intel Xeon).", "r²SCAN DFPT permittivity and Born charges with their ground state, 2 runs (42 atoms): 2.1 min (4 k-points) and 10 min (20 k-points) on 16 vCPUs.", "Together these used 15 vCPU-hours."]}}